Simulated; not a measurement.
{"formula": "Cd4ZnSe5", "space_group": "R3m", "property": "surface energy and band edges", "of": {"face": "(1 1 -2 0)", "termination": "Cd4ZnSe5, with Cd4ZnSe5 at 2.12 Å beneath it as cut"}, "method": {"name": "r²SCAN+rVV10 on a slab, with HSE06 for the band edges that are marked so", "program": "dft", "known_error": "In our tests on ten faces, ionisation energies were on average 0.4 eV off in HSE06 and 0.8 in r²SCAN, and up to 1.1 and 1.7 too low (MgO), and seven faces' affinities 0.3 and 0.4 eV off on average, and up to 0.9 and 1.2; the surface energy is untested."}, "notes": ["The cut breaks 6.2 Cd–Se (2.62 to 2.63 Å) and 1.6 Zn–Se (2.54 Å) bonds per nm², for the two new faces together.", "The slab is bare and stoichiometric. A learned potential (PET-OMat) chose its cut and starting positions, from which r²SCAN+rVV10 relaxed it, with its middle held. A reconstruction may have been missed."], "caution": "The crystal's structure or ground state is in some doubt; see the notes after the results.", "structure": {"cell": {"a": 4.24, "c": 52.336}, "sites": [["Cd", "3a", 0, 0, 0], ["Cd", "3a", 0, 0, 0.1965], ["Cd", "3a", 0, 0, 0.4018], ["Cd", "3a", 0, 0, 0.5983], ["Zn", "3a", 0, 0, 0.7986], ["Se", "3a", 0, 0, 0.0503], ["Se", "3a", 0, 0, 0.2468], ["Se", "3a", 0, 0, 0.4523], ["Se", "3a", 0, 0, 0.6485], ["Se", "3a", 0, 0, 0.8452]], "relaxed_in": "r²SCAN+rVV10", "starting_structure": "a calculated one from the Alexandria database", "slab": {"atoms": 80, "thickness_A": 17.0, "surface_cell": {"a": 7.34, "b": 17.62, "gamma": 82.0}}}, "values": {"surface_energy_J_per_m2": 0.45, "ionisation_energy_eV": 5.92, "electron_affinity_eV": 4.87, "ionisation_energy_hse06_eV": 6.2, "electron_affinity_hse06_eV": 4.63, "gap_at_face_eV": 1.05, "tensile_surface_stress_averaged_over_directions_N_per_m": 0.4, "outer_atoms_move_out_from_slab_middle_A": {"Se": {"least": -0.25, "greatest": 0.34}, "Cd": {"least": -0.55, "greatest": -0.38}, "Zn": -0.81}}, "ground_state": {"method": "r²SCAN+rVV10", "program": "dft", "energy_above_hull_meV_per_atom": 18, "magnetic_order": "none"}, "notes_on_the_results": {"notes": ["The remaining notes are on the crystal's structure and ground state.", "At its size, the gap in r²SCAN+rVV10 is typically 20 to 40% too narrow, by our tests, and can be under half the real one."]}, "run_times": {"this_property": ["The learned potential PET-OMat, first guess at the structure, which DFT may not use (10 atoms): 14 s on 4 vCPUs (AMD EPYC).", "The learned potential PET-OMat, screening and relaxations of candidate slabs, 4 runs (at most 128 atoms): from 41 s (1 face) to 3.5 min (14 faces) on 16 vCPUs, summing to 7.5 min.", "r²SCAN+rVV10 relaxation in a fixed cell, 4 runs (cell with vacuum): from 35 s (50 atoms, 3 k-points, 4 steps) to 2.5 min (80 atoms, 4 k-points, 5 steps) on 16 vCPUs (AMD EPYC), summing to 5.4 min.", "r²SCAN+rVV10 single point, 6 runs: from 20 s (10 atoms, 72 k-points) to 5.5 min (50 atoms, 5 k-points, cell with vacuum) on 4 vCPUs, summing to 9.7 min.", "r²SCAN+rVV10 single point, 15 runs: from 14 s (50 atoms, 2 k-points, cell with vacuum) to 10 min (80 atoms, 32 k-points, cell with vacuum) on 16 vCPUs (AMD EPYC), summing to 45 min.", "r²SCAN+rVV10 single point with band energies, 2 runs (80 atoms, cell with vacuum): 5.2 min (5 k-points, bands at 15 k-points) and 6.5 min (6 k-points, bands at 17 k-points) on 16 vCPUs (AMD EPYC).", "r²SCAN+rVV10 single point with band energies, 2 runs (10 atoms, bands at 1 k-point): 6 s (25 k-points) and 9 s (64 k-points) on 4 vCPUs (AMD EPYC).", "HSE06 single point (10 atoms, 64 k-points): 36 s on 16 vCPUs (AMD EPYC).", "HSE06 single point, 2 runs (50 atoms, cell with vacuum): 39 min (2 k-points) and 66 min (3 k-points) on 16 vCPUs (AMD EPYC).", "Together these used 47 vCPU-hours.", "These runs were for 6 cuts of its faces together."]}}